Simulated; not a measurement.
{"formula": "CuSbBO5", "space_group": "C2/c", "property": "magnetic ground state among collinear orders", "method": {"name": "r²SCAN+U (U = 3 eV on Cu)", "program": "dft", "known_error": "It can choose the wrong order, or give one to a crystal that really has none, and on three antiferromagnets of divalent Cu in our tests, r²SCAN with a U made the strongest coupling 1.3 to 1.9 times the measured one. Its competing phases and elements may have used any of our builds. Put on one zero, their energies agreed within 0.13 meV per atom in nine of ten, but about one magnetic run in fifty ended in another state."}, "notes": ["The moments are spins alone, and a site's is that within a sphere whose radius is about 0.4 of its atom's shortest bond.", "A label such as O3 counts that element's sites, in the structure's order.", "The values with spin–orbit coupling rest on a further run, with no atom moved and the spins started along c. All the others leave it out.", "In our tests on ten oxides and oxychlorides of divalent Cu, the gap in r²SCAN with a U missed measured ones by 0.4 eV on average, and was from 1.0 too narrow to 0.4 too wide."], "caution": "Some of these results are doubtful; see the notes after them.", "structure": {"cell": {"a": 6.728, "b": 7.822, "c": 7.12, "beta": 117.42}, "sites": [["Cu", "4e", 0, 0.3534, 0.25], ["Sb", "4a", 0, 0, 0], ["B", "4e", 0, 0.6778, 0.25], ["O", "4e", 0, 0.1075, 0.25], ["O", "8f", 0.0876, 0.2238, 0.6328], ["O", "8f", 0.1736, 0.4514, 0.8923]], "relaxed_in": "r²SCAN+U (U = 3 eV on Cu)", "starting_structure": "a calculated one from the Alexandria database"}, "values": {"magnetic_order": "antiferromagnetic", "kind_of_order_is_decided_in_this_method": true, "net_moment_μB_per_formula_unit": 0.0, "site_moments_μB": {"Cu": [0.69, -0.69], "O3": [0.09, -0.09]}, "with_spin_orbit": {"sizes_of_spin_moments_μB": {"Cu": 0.69}}, "without_it_on_the_same_k_points": {"sizes_of_spin_moments_μB": {"Cu": 0.69}}, "list_of_orders": [{"order": "spins opposed in none of the Cu–Cu pairs at 3.95 Å and all at 4.24 Å", "energy_meV_per_magnetic_atom": -1.8}, {"order": "the ground state's order (spins opposed in all of the Cu–Cu pairs at 3.95 Å and all at 4.24 Å)", "energy_meV_per_magnetic_atom": -1.8}, {"order": "spins opposed in half of the Cu–Cu pairs at 3.95 Å and none at 4.24 Å", "energy_meV_per_magnetic_atom": -1.7}, {"order": "spins opposed in half of the Cu–Cu pairs at 3.95 Å and half at 4.24 Å", "energy_meV_per_magnetic_atom": -1.3}, {"order": "parallel spins", "energy_meV_per_magnetic_atom": 0}]}, "ground_state": {"method": "r²SCAN+U", "program": "dft", "energy_above_hull_meV_per_atom": 95}, "notes_on_the_results": {"notes": ["By their coarse meshes of k-points, the list's energies can be several meV off.", "Spins are opposed in all of the Cu–Cu pairs at 3.95 Å and in all at 4.24 Å. The spins form alternating (001) layers, 3.2 Å apart.", "This is the lowest state found from 11 collinear starts. The list's distances and energies, per Cu, are from rougher runs with fewer k-points, on the structure relaxed from parallel spins. With the full k-points, and relaxed only where that promised a gain, this state lies 1.8 meV per Cu below parallel spins. Relaxing this order promised next to no gain, so its structure is the one to which the parallel start relaxed. The order that is lowest in the list has no final run to set against this one, so the pattern of the opposed spins is in doubt. The list leaves out further states, from −1.1 up.", "The electrons with a U may settle in several states, and this is the lowest that a search found in this cell."]}}